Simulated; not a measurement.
{"formula": "Cr2B3", "space_group": "Cmcm", "property": "a calculation that gave no result", "of": {"calculation": "a swap", "settings": {"elements": "metals"}}, "method": {"name": "a swap, for the crystal as relaxed in r²SCAN", "program": "dft"}, "notes": ["Those differ slightly, which adds to the error of any difference between the runs, and can by itself fail a check.", "The remaining notes are on the crystal's structure and ground state.", "r²SCAN puts the magnetic metals Cr, Fe and Co too low in energy beside many of their compounds, so one that has been made can seem unstable, most of all where that element is among its competing phases.", "r²SCAN can give a metal moments that are too large, or that the real one lacks, and can choose the wrong order."], "caution": "The crystal's structure or ground state is in some doubt; see the notes after the results.", "structure": {"cell": {"a": 3.012, "b": 18.014, "c": 2.935}, "sites": [["Cr", "4c", 0, 0.0731, 0.25], ["Cr", "4c", 0, 0.7964, 0.25], ["B", "4c", 0, 0.3813, 0.25], ["B", "4c", 0, 0.4762, 0.25], ["B", "4c", 0, 0.6722, 0.25]], "relaxed_in": "r²SCAN", "starting_structure": "a measured one from the Crystallography Open Database"}, "ground_state": {"method": "r²SCAN", "program": "dft", "energy_above_hull_meV_per_atom": 12, "magnetic_order": "antiferromagnetic"}, "notes_on_the_results": {"notes": ["The calculation didn't finish.", "The remaining notes are on the crystal's structure and ground state.", "In its magnetic order, a distortion strains the crystal by up to 0.2% and shifts atoms by up to 0.01 Å, which is averaged out in the structure that is given."]}, "run_times": {"this_calculation": ["The learned potential PET-OMat, relaxations of a supercell with an antisite pair (80 atoms, 10 defect positions): 63 s on 16 vCPUs (AMD EPYC).", "r²SCAN relaxation in a fixed cell, with its SCF unconverged, 5 runs (80 atoms, 36 k-points, spin-polarised): from 18 min to 69 min (6 steps) on 16 vCPUs (AMD EPYC), summing to 2.9 h.", "r²SCAN relaxation in a fixed cell, unfinished, 5 runs (80 atoms, 36 k-points, spin-polarised): 5.0 h each on 32 vCPUs, summing to 25 h.", "r²SCAN relaxation in a fixed cell, 3 runs (80 atoms, 36 k-points, spin-polarised): from 1.8 h (14 steps) to 2.7 h (26 steps) on 16 vCPUs (AMD EPYC), summing to 6.5 h.", "r²SCAN single point, with its SCF unconverged, 3 runs (80 atoms, 36 k-points, spin-polarised): 19 to 23 min each on 16 vCPUs (AMD EPYC), summing to 62 min.", "r²SCAN single point, 4 runs (80 atoms, 36 k-points, spin-polarised): 19 to 52 min each on 32 vCPUs (Intel Xeon), summing to 2.5 h.", "r²SCAN relaxation in a fixed cell, 3 runs (80 atoms, 36 k-points, spin-polarised): from 9.5 min (12 steps) to 23 min (25 steps) on 16 vCPUs (AMD EPYC), summing to 55 min.", "r²SCAN single point, 4 runs (spin-polarised): from 11 s (20 atoms, 144 k-points) to 8.7 min (80 atoms, 36 k-points) on 16 vCPUs, summing to 13 min.", "Together these used 1068 vCPU-hours."]}}